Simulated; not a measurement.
{"formula": "Y2PtSi2", "space_group": "C2/m", "property": "band gap", "method": {"name": "HSE06, without phonons or spin–orbit coupling", "program": "dft", "known_error": "In our tests HSE06 closed several narrow gaps, of up to 0.3 eV, and an optical one of 0.75 eV. A zero can also be false where the real crystal has a lower symmetry."}, "notes": ["The remaining notes are on the crystal's structure and ground state.", "r²SCAN can give a metal moments that are too large, or that the real one lacks, and can choose the wrong order."], "values": {"band_gap_eV": 0.0, "sizes_of_the_largest_moments_within_atomic_spheres_μB": {"Y": 0.13}}, "structure": {"cell": {"a": 10.365, "b": 4.277, "c": 10.233, "beta": 118.26}, "sites": [["Y", "4i", 0.0096, 0, 0.3259], ["Y", "4i", 0.1903, 0, 0.1064], ["Pt", "4i", 0.269, 0, 0.6562], ["Si", "4i", 0.3596, 0, 0.4434], ["Si", "4i", 0.4874, 0, 0.114]], "relaxed_in": "r²SCAN", "starting_structure": "a calculated one from the Open Quantum Materials Database"}, "ground_state": {"method": "r²SCAN", "program": "dft", "energy_above_hull_meV_per_atom": 15, "band_gap_eV": 0.0, "band_gap_with_spin_orbit_eV": 0.0, "magnetic_order": "ferromagnetic", "kind_of_order_is_decided_in_this_method": false}, "notes_on_the_results": {"notes": ["Neither spin has a gap at the Fermi level in HSE06."]}, "run_times": {"this_property": ["HSE06 single point with band energies (10 atoms, 100 k-points, bands at 13 k-points, spin-polarised): 9.4 min on 16 vCPUs (AMD EPYC)."]}}